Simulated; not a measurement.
{"formula": "Cu2AgSn", "space_group": "Fm-3m", "property": "orbital make-up of the electronic states", "method": {"name": "r²SCAN, with Löwdin's projections of the states", "program": "our DFT code", "known_error": "In our tests on 61 crystals, our DFT code and VASP agreed within 0.05 eV on a centre and 1 point on a share nine times in ten, but another choice of orbitals often changes a share by 10 to 60% of itself, and typically moves a centre by 0.1 eV, or by 0.3 for an early metal's d and 0.7 for a metal's p."}, "notes": ["Our DFT code projects the states on free atoms' orbitals, made orthogonal by Löwdin's method, and our own script averages over energy, so counts and shares are approximate.", "A shell's centre is the mean energy of the middle 80% of its filled states, over all its element's atoms, and its marks are the means around their 10% and 90% points. Its count includes its share of the bonds, so a formally empty shell has one too.", "Energies are from the Fermi level, and states are counted down to −12 eV, or −17 for Sn 5s and Sn 5p. A shell may have gaps between its marks, so its centre is a mean and needn't be a level. Weight in a distant band can pull a mark far out, and the centre too.", "Densities of states are of both spins, and are converged to about 5%, except beside narrow peaks and in dips. Those at the Fermi level are averaged over about 0.1 eV, so beside a steep edge they take in its tail.", "The rest of the states lies in shells that aren't named, such as most elements' outer s, or in no orbital, as between the atoms. Most metals' empty p shells aren't projected on, so their neighbours' counts and shares take in part of that weight.", "These states are calculated without spin–orbit coupling, which would split Sn 5p.", "The remaining notes are on the crystal's structure and ground state.", "r²SCAN puts grey tin, the reference for Sn, about 0.1 eV per atom too far below white tin, the metal (against the real difference in Mehl et al., arXiv:2010.07168). So a metal's formation energy can be about 0.1 eV too high for each Sn atom, as our fit to measured intermetallics also finds, with a wide scatter. That changes its energy above the hull only where elemental Sn is a competing phase."], "structure": {"cell": {"a": 6.301}, "sites": [["Cu", "8c", 0.25, 0.25, 0.25], ["Ag", "4a", 0, 0, 0], ["Sn", "4b", 0.5, 0.5, 0.5]], "relaxed_in": "r²SCAN", "starting_structure": "a calculated one from the Alexandria database"}, "values": {"filled_shells": {"Cu 3d": {"electrons_per_atom": 9.8, "centre_eV": -3.36, "lower_mark_eV": -4.6, "upper_mark_eV": -2.6}, "Ag 4d": {"electrons_per_atom": 9.8, "centre_eV": -5.45, "lower_mark_eV": -6.4, "upper_mark_eV": -3.4}, "Sn 5s": {"electrons_per_atom": 1.6, "centre_eV": -8.1, "lower_mark_eV": -10.2, "upper_mark_eV": -2.0}, "Sn 5p": {"electrons_per_atom": 3.5, "centre_eV": -3.9, "lower_mark_eV": -6.8, "upper_mark_eV": -0.8}}, "states_at_the_fermi_level_per_eV_per_atom": 0.21, "mean_states_per_eV_per_atom_in_ranges_from_the_fermi_level": {"−1.5 to 0 eV": 0.29, "−0.3 to 0 eV": 0.23, "0 to 0.3 eV": 0.2, "0 to 1.5 eV": 0.23}, "shares_at_the_fermi_level_percent": {"Sn 5p": 47, "Cu 3d": 16, "Sn 5s": 8, "Ag 4d": 5, "the rest": 24}, "states_at_the_fermi_level_per_eV_per_atom_of_its_element": {"Cu 3d": 0.067, "Ag 4d": 0.045, "Sn 5s": 0.066, "Sn 5p": 0.4}}, "ground_state": {"method": "r²SCAN", "program": "our DFT code", "energy_above_hull_meV_per_atom": 100, "magnetic_order": "none"}, "notes_on_the_results": {"notes": ["Within 1.5 eV of the Fermi level the density of states, per eV and atom and averaged over about 0.1 eV, is highest (0.38) at the lower end of that range. Within 1.5 eV of the Fermi level it is lowest (0.18) at +0.60 eV."]}, "run_times": {"this_property": ["Our DFT code, r²SCAN single point with density of states (4 atoms, 10×10×10 k-mesh, 18×18×18 k-mesh for the density of states): 11 s on 4 vCPUs (Intel Xeon)."]}}